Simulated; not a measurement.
{"material": "amorphous P₀.₉Nb₀.₁O₂.₅ on monolayer MoSe₂", "family": "amorphous insulators on monolayer channels", "design": {"channel": "MoSe2", "host": "P", "guest": "Nb", "share": 0.1, "nitrogen": 0}, "what": "one cell of amorphous P₀.₉Nb₀.₁O₂.₅", "formula": "Nb3O75P27", "method": "Quenched from the melt with the learned potential PET-MAD, which also gave the vibrations, and relaxed with its cell in r²SCAN (our DFT code). The gap with vibrations is from one snapshot, so its difference from the gap at rest is noisy. A gap is at Γ. It passes over one filled level for every 20 anions, and up to as many empty ones that are spread over fewer than ten atoms. The optical permittivity is from r²SCAN in VASP.", "check_against_measurements": {"summary": "This method failed its check, against 20 barriers for holes by photoemission on MoS₂ and WS₂ of one or more layers. A change of insulator was 1.31 eV off (root mean square), where 0.5 was allowed and predicting no change gives 1.28. The values were 1.0 eV off, and the worst, one each of TiO₂ and ZnO, 2.5 eV. Three changes of channel on silica were 0.95 eV off, against 0.57. Six conduction edges by internal photoemission were from 0.4 eV too low to 1.4 eV too high. These figures are from before hydrogen was tethered to the anions in the melt. The channel's gap, which the barrier for electrons subtracts, is unchecked, as are the density, the permittivity and the bonds.", "properties": {}}, "caveats": ["By our own rule, a cell is partly crystallised if its cations' strongest Bragg peak is over half a perfect crystal's. Glassy ones have 0.15 to 0.4 of it, and some lie between.", "The hybrid's gaps of these glasses can miss those of real films by about 2 eV either way. Silica's is 9.9 eV against a measured 8.9 (Afanas'ev and Stesmans, 2000)."], "quench_ps": 14.4, "partly_crystallised": false, "density_g_cm3": 2.042, "optical_permittivity_zz": 2.101, "gap_ev": {"r2scan": 4.38, "hse06": 5.626, "dielectric_dependent_pbe0": 8.752, "dielectric_dependent_pbe0_with_vibrations": 8.676}, "cations": {"Nb": {"anions_around": 5.667, "median_bond_angstrom": 2.017}, "P": {"anions_around": 4.037, "median_bond_angstrom": 1.575}}, "largest_force_left_ev_angstrom": 0.048, "structure_from_learned_potential": {"lattice_angstrom": [[12.417, 0.0, 0.0], [0.0, 12.417, 0.0], [0.0, 0.0, 12.417]], "sites_fractional": [["P", 0.0586, 0.8611, 0.6491], ["O", 0.3132, 0.7907, 0.7298], ["P", 0.3997, 0.1178, 0.3267], ["O", 0.4313, 0.6832, 0.456], ["Nb", 0.9036, 0.286, 0.8256], ["O", 0.7253, 0.5085, 0.0953], ["O", 0.2955, 0.8946, 0.898], ["P", 0.1534, 0.2298, 0.8536], ["O", 0.3714, 0.8487, 0.5469], ["O", 0.2924, 0.534, 0.778], ["P", 0.2795, 0.7968, 0.6148], ["O", 0.0174, 0.1501, 0.2047], ["O", 0.4234, 0.5918, 0.0716], ["O", 0.6468, 0.3208, 0.6399], ["O", 0.8281, 0.8541, 0.9186], ["O", 0.3522, 0.5144, 0.5236], ["O", 0.0917, 0.324, 0.1183], ["P", 0.7416, 0.0182, 0.607], ["O", 0.2073, 0.1501, 0.1663], ["O", 0.2591, 0.6848, 0.5644], ["O", 0.614, 0.9977, 0.3298], ["P", 0.4822, 0.7805, 0.5205], ["O", 0.6276, 0.8225, 0.9788], ["Nb", 0.3519, 0.414, 0.7993], ["P", 0.6468, 0.9102, 0.4181], ["O", 0.0618, 0.3047, 0.8144], ["P", 0.8831, 0.9228, 0.14], ["O", 0.8389, 0.0425, 0.5257], ["O", 0.7163, 0.1718, 0.3854], ["O", 0.2554, 0.6165, 0.369], ["O", 0.8125, 0.6243, 0.7222], ["O", 0.3917, 0.0892, 0.2032], ["O", 0.5417, 0.4255, 0.0785], ["O", 0.7479, 0.2375, 0.7969], ["P", 0.3461, 0.3837, 0.5324], ["O", 0.516, 0.1726, 0.3364], ["O", 0.6843, 0.2058, 0.0073], ["P", 0.7964, 0.5273, 0.7839], ["P", 0.7198, 0.5929, 0.0016], ["O", 0.9187, 0.0311, 0.0645], ["O", 0.2451, 0.3623, 0.4489], ["O", 0.5471, 0.761, 0.6149], ["P", 0.2942, 0.7689, 0.8651], ["P", 0.9103, 0.1082, 0.1646], ["O", 0.3043, 0.3634, 0.6441], ["P", 0.0412, 0.0818, 0.7264], ["O", 0.6076, 0.6136, 0.9644], ["O", 0.8323, 0.2028, 0.1569], ["P", 0.1183, 0.2365, 0.1892], ["O", 0.3651, 0.2199, 0.0443], ["O", 0.1489, 0.1367, 0.7508], ["O", 0.059, 0.9557, 0.7365], ["O", 0.3271, 0.2213, 0.3351], ["O", 0.382, 0.0293, 0.4001], ["P", 0.7472, 0.8203, 0.9957], ["O", 0.5976, 0.5142, 0.5885], ["O", 0.4624, 0.0162, 0.9204], ["O", 0.1894, 0.7208, 0.8816], ["O", 0.7413, 0.8476, 0.3925], ["O", 0.6898, 0.1314, 0.6312], ["P", 0.6304, 0.4477, 0.163], ["O", 0.1805, 0.872, 0.5979], ["O", 0.6075, 0.4968, 0.2655], ["O", 0.8792, 0.4354, 0.7802], ["P", 0.602, 0.4385, 0.6767], ["P", 0.7394, 0.2427, 0.674], ["O", 0.4013, 0.7229, 0.8955], ["O", 0.2967, 0.0215, 0.0463], ["O", 0.0009, 0.0506, 0.4044], ["O", 0.6471, 0.1338, 0.1935], ["O", 0.7952, 0.5462, 0.9153], ["P", 0.4126, 0.4683, 0.0685], ["O", 0.3945, 0.434, 0.95], ["P", 0.3823, 0.951, 0.9749], ["Nb", 0.5034, 0.7267, 0.0426], ["O", 0.0349, 0.7544, 0.6864], ["P", 0.2219, 0.2463, 0.4048], ["O", 0.7705, 0.9504, 0.6966], ["P", 0.6318, 0.1244, 0.321], ["O", 0.5343, 0.8489, 0.4269], ["O", 0.964, 0.8415, 0.1567], ["O", 0.2591, 0.2878, 0.8367], ["P", 0.9638, 0.0278, 0.5118], ["O", 0.0186, 0.0992, 0.6029], ["O", 0.8896, 0.2884, 0.9609], ["P", 0.3198, 0.6191, 0.4653], ["O", 0.9495, 0.1205, 0.7928], ["O", 0.8639, 0.0138, 0.2366], ["O", 0.8488, 0.2649, 0.6312], ["O", 0.3474, 0.4202, 0.1531], ["O", 0.6886, 0.3312, 0.1773], ["O", 0.7737, 0.6981, 0.044], ["O", 0.4997, 0.4112, 0.741], ["P", 0.3194, 0.1311, 0.103], ["O", 0.5533, 0.7343, 0.1699], ["O", 0.444, 0.3314, 0.4957], ["P", 0.7054, 0.2207, 0.1199], ["O", 0.4184, 0.864, 0.0559], ["O", 0.6495, 0.9766, 0.5271], ["O", 0.6826, 0.4684, 0.7737], ["O", 0.136, 0.2686, 0.3111], ["O", 0.9884, 0.9081, 0.5541], ["O", 0.7662, 0.8906, 0.1086], ["O", 0.192, 0.1653, 0.4827], ["O", 0.1368, 0.1679, 0.9524]]}, "structure_after_r2scan": {"lattice_angstrom": [[12.649, -0.347, -0.271], [-0.347, 12.287, 0.113], [-0.271, 0.113, 12.129]], "sites_fractional": [["P", 0.0531, 0.855, 0.6127], ["O", 0.3066, 0.8407, 0.7192], ["P", 0.4026, 0.1336, 0.3474], ["O", 0.411, 0.6952, 0.4387], ["Nb", 0.8991, 0.2314, 0.8558], ["O", 0.7189, 0.5585, 0.1336], ["O", 0.2685, 0.8709, 0.9179], ["P", 0.1537, 0.2054, 0.8547], ["O", 0.3592, 0.8642, 0.5219], ["O", 0.3423, 0.525, 0.7862], ["P", 0.2767, 0.8127, 0.6017], ["O", 0.0077, 0.1887, 0.1877], ["O", 0.4241, 0.5938, 0.0415], ["O", 0.6539, 0.2889, 0.6657], ["O", 0.8214, 0.8831, 0.8965], ["O", 0.3564, 0.523, 0.5342], ["O", 0.138, 0.3123, 0.0836], ["P", 0.7541, 0.0086, 0.5661], ["O", 0.1883, 0.1268, 0.1755], ["O", 0.2711, 0.6888, 0.5803], ["O", 0.5956, 0.0193, 0.2962], ["P", 0.4656, 0.7993, 0.4963], ["O", 0.6329, 0.8319, 0.9641], ["Nb", 0.3677, 0.3941, 0.8109], ["P", 0.6254, 0.9227, 0.3785], ["O", 0.0466, 0.2666, 0.8526], ["P", 0.8751, 0.9453, 0.167], ["O", 0.8386, 0.0336, 0.4731], ["O", 0.6975, 0.1876, 0.3817], ["O", 0.2269, 0.6079, 0.3877], ["O", 0.859, 0.5474, 0.7562], ["O", 0.3564, 0.0578, 0.2501], ["O", 0.5484, 0.4486, 0.1041], ["O", 0.7481, 0.167, 0.8112], ["P", 0.3557, 0.3902, 0.5338], ["O", 0.5061, 0.1931, 0.3001], ["O", 0.6982, 0.293, 0.0101], ["P", 0.8106, 0.4785, 0.8393], ["P", 0.7224, 0.6085, 0.0147], ["O", 0.9524, 0.0184, 0.0925], ["O", 0.2511, 0.3682, 0.451], ["O", 0.5352, 0.785, 0.5921], ["P", 0.2929, 0.769, 0.8447], ["P", 0.9043, 0.1396, 0.1279], ["O", 0.3227, 0.3553, 0.6476], ["P", 0.0343, 0.0714, 0.7043], ["O", 0.6168, 0.6178, 0.9576], ["O", 0.8353, 0.2462, 0.1641], ["P", 0.1254, 0.2355, 0.174], ["O", 0.3637, 0.1928, 0.0854], ["O", 0.135, 0.1438, 0.7306], ["O", 0.0643, 0.9492, 0.7036], ["O", 0.3282, 0.2315, 0.3364], ["O", 0.4188, 0.0758, 0.4511], ["P", 0.7526, 0.8413, 0.9815], ["O", 0.6171, 0.4909, 0.6268], ["O", 0.4148, 0.0247, 0.9169], ["O", 0.2006, 0.6955, 0.8275], ["O", 0.7053, 0.854, 0.3428], ["O", 0.7254, 0.1258, 0.6036], ["P", 0.6334, 0.4782, 0.1965], ["O", 0.1715, 0.865, 0.5633], ["O", 0.606, 0.5174, 0.3018], ["O", 0.8722, 0.3774, 0.8831], ["P", 0.615, 0.406, 0.7104], ["P", 0.7456, 0.2146, 0.6938], ["O", 0.4047, 0.7417, 0.8714], ["O", 0.2845, 0.9914, 0.0749], ["O", 0.0076, 0.0657, 0.3729], ["O", 0.6457, 0.1751, 0.1738], ["O", 0.7962, 0.5332, 0.9561], ["P", 0.4214, 0.472, 0.0761], ["O", 0.407, 0.4057, 0.9678], ["P", 0.3596, 0.9427, 0.9839], ["Nb", 0.5103, 0.733, 0.0235], ["O", 0.0198, 0.7479, 0.6499], ["P", 0.2233, 0.2543, 0.3978], ["O", 0.7897, 0.9343, 0.6515], ["P", 0.6205, 0.1488, 0.298], ["O", 0.5092, 0.8677, 0.3953], ["O", 0.9183, 0.8681, 0.2454], ["O", 0.2408, 0.2903, 0.8368], ["P", 0.9628, 0.0291, 0.4746], ["O", 0.9995, 0.0989, 0.5818], ["O", 0.8932, 0.173, 0.0011], ["P", 0.3088, 0.6211, 0.4731], ["O", 0.9477, 0.0886, 0.7805], ["O", 0.8308, 0.0615, 0.2067], ["O", 0.8557, 0.2713, 0.6887], ["O", 0.3565, 0.4382, 0.1678], ["O", 0.7008, 0.3707, 0.2069], ["O", 0.7861, 0.7188, 0.0264], ["O", 0.514, 0.3694, 0.7677], ["P", 0.3037, 0.1025, 0.1345], ["O", 0.5627, 0.7289, 0.1547], ["O", 0.4508, 0.3501, 0.4903], ["P", 0.72, 0.2745, 0.1269], ["O", 0.4237, 0.8613, 0.0535], ["O", 0.6494, 0.9802, 0.4946], ["O", 0.6962, 0.4244, 0.8147], ["O", 0.148, 0.2836, 0.2947], ["O", 0.9875, 0.9085, 0.5147], ["O", 0.7734, 0.904, 0.096], ["O", 0.1874, 0.1681, 0.4724], ["O", 0.1596, 0.1196, 0.9386]]}, "run_times": ["r²SCAN and HSE06 on the channel in our DFT code, 2 runs (3 to 12 atoms): 10 to 58 s each on 16 vCPUs (AMD EPYC).", "melt, quench and vibrations of the glass with PET-MAD, 6 runs (105 atoms): 2,076 to 3,043 s each on 4 vCPUs (AMD EPYC).", "r²SCAN relaxation of the glass in our DFT code, 6 runs (105 atoms): 503 to 1,063 s each on 16 vCPUs (AMD EPYC, Intel Xeon).", "levels of the glass in our DFT code, once with HSE06 and twice with dielectric-dependent PBE0, 6 runs (105 atoms): 266 to 417 s each on 16 vCPUs (AMD EPYC, Intel Xeon).", "melt and quench of the film with PET-MAD, 16 runs (145 atoms): 1,840 to 4,997 s each on 4 vCPUs (AMD EPYC).", "relaxation of the sheet on the film with PET-MAD and D3, 16 runs (181 atoms): 551 to 871 s each on 4 vCPUs (AMD EPYC).", "r²SCAN+rVV10 relaxation of the stack in our DFT code, 16 runs (181 atoms): 89 to 230 s each on 16 vCPUs (AMD EPYC, Intel Xeon)."]}